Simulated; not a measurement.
{"formula": "SrCuO2", "space_group": "Cmcm", "property": "electronic permittivity and Born charges", "method": {"name": "HSE06 perturbation theory, with the ions held, on the structure from r²SCAN, in its magnetic order and averaged over that order's domains", "program": "dft", "known_error": "In our tests of HSE06 on 15 magnetic insulators, beside four in which it gave no value or didn't finish, the electronic permittivity was typically 6% from the measured one, and no crystal's mean error was much over 10%, except in two compounds of Eu, whose values were 20 and 51% too high."}, "notes": ["The indices and the reflectance, at normal incidence, hold well below the gap and above the vibrations, and the polarisability is by Clausius and Mossotti's relation. A single permittivity is a mean over directions, and the single index and the reflectance follow from the mean electronic permittivity. The principal indices are listed lowest first, and the birefringence is their spread.", "Tensors have x along a and y in the plane of a and b, and a Born tensor is that of the atom at its site's listed position, with a row for each direction of the field. An element's sites are numbered in the structure's order.", "The structure's stability wasn't tested in HSE06.", "The remaining notes are on the crystal's structure and ground state.", "r²SCAN can choose the wrong magnetic order, or give one to a crystal that really has none."], "caution": "Some of these results are doubtful; see the notes after them.", "structure": {"cell": {"a": 3.591, "b": 16.222, "c": 3.913}, "sites": [["Sr", "4c", 0, 0.168, 0.25], ["Cu", "4c", 0, 0.4384, 0.25], ["O", "4c", 0, 0.321, 0.25], ["O", "4c", 0, 0.5553, 0.25]], "relaxed_in": "r²SCAN", "starting_structure": "a calculated one from the Materials Project"}, "values": {"electronic_permittivity": 4.15, "refractive_index": 2.04, "principal_refractive_indices": [1.807, 2.017, 2.262], "birefringence": 0.456, "reflectance_below_the_gap": 0.117, "electronic_polarisability_Å3_per_formula_unit": 6.97, "electronic_permittivity_tensor": [[3.26, 0, 0], [0, 4.07, 0], [0, 0, 5.12]], "born_charges_e": [{"site": "Sr", "mean": 2.5, "tensor": [[2.58, 0, 0], [0, 2.64, 0], [0, 0, 2.28]]}, {"site": "Cu", "mean": 1.66, "tensor": [[0.41, 0, 0], [0, 2.02, 0], [0, 0, 2.56]]}, {"site": "O1", "mean": -2.19, "tensor": [[-1.85, 0, 0], [0, -2.73, 0], [0, 0, -1.99]]}, {"site": "O2", "mean": -1.97, "tensor": [[-1.14, 0, 0], [0, -1.93, 0], [0, 0, -2.85]]}]}, "ground_state": {"method": "r²SCAN", "program": "dft", "energy_above_hull_meV_per_atom": 0, "magnetic_order": "antiferromagnetic"}, "notes_on_the_results": {"notes": ["Where the gap without exact exchange is narrow or closed, as it is here, HSE06's electronic permittivity can be far off.", "The remaining notes are on the crystal's structure and ground state.", "Without a U, the gap in r²SCAN of a compound with moments on an open d shell can be several times too narrow."]}, "run_times": {"this_property": ["HSE06 single point (16 atoms, 36 k-points, spin-polarised): 6.5 min on 16 vCPUs (AMD EPYC).", "HSE06 DFPT permittivity and Born charges with their ground state (16 atoms, 36 k-points, spin-polarised): 39 min on 16 vCPUs (Intel Xeon).", "Together these used 12 vCPU-hours."]}}